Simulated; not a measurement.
{"formula": "Ag2CuPdCl6", "space_group": "P1", "property": "relaxed structure and formation energy", "method": {"name": "r²SCAN+rVV10", "program": "dft"}, "notes": ["The hull is built from a list of measured and predicted phases of these elements, in the same method. Most of those were relaxed by a learned potential and then loosely by DFT, which in a few left the potential's cell as it was.", "In our tests the cohesive energies of 22 transition metals missed by 0.4 eV per atom on average, and a compound carries its elements' errors in proportion.", "A label such as Ag1 counts that element's sites, in the structure's order.", "Our list of phases has no other structure of this formula, so none was compared.", "r²SCAN binds monovalent Cu in halides too weakly against divalent Cu and the metal, by 0.3 to 0.5 eV for each Cu atom in our tests against measurement. So it makes the real CuCl, CuBr and CuI unstable, and halides with less Cu too stable.", "Its gap is called direct or indirect in the zone of the magnetic cell, which is twice as large as the crystal's primitive cell and folds its bands.", "Without a U, the gap in r²SCAN+rVV10 of a compound with moments on an open d shell can be several times too narrow.", "r²SCAN+rVV10 can choose the wrong magnetic order, or give one to a crystal that really has none."], "caution": "Some of these results are doubtful; see the notes after them.", "structure": {"cell": {"a": 6.272, "b": 6.406, "c": 6.862, "alpha": 84.51, "beta": 68.26, "gamma": 61.13}, "sites": [["Ag", "1a", 0, 0, 0], ["Ag", "1a", 0.4255, 0.4106, 0.5051], ["Cu", "1a", 0.7972, 0.7293, 0.5408], ["Pd", "1a", 0.2982, 0.2198, 0.0529], ["Cl", "1a", 0.0433, 0.3895, 0.849], ["Cl", "1a", 0.1479, 0.7553, 0.3232], ["Cl", "1a", 0.4484, 0.6918, 0.7462], ["Cl", "1a", 0.5489, 0.0488, 0.2607], ["Cl", "1a", 0.6876, 0.0526, 0.7572], ["Cl", "1a", 0.9187, 0.3827, 0.3492]], "relaxed_in": "r²SCAN+rVV10", "before_relaxation": {"source": "a calculated one from the Alexandria database", "space_group": "P1", "cell": {"a": 6.38, "b": 6.863, "c": 7.119, "alpha": 85.01, "beta": 66.62, "gamma": 62.32}, "sites": [["Ag", "1a", 0, 0, 0], ["Ag", "1a", 0.3861, 0.4436, 0.4968], ["Cu", "1a", 0.7648, 0.7508, 0.5258], ["Pd", "1a", 0.2747, 0.2414, 0.0316], ["Cl", "1a", 0.0426, 0.3642, 0.8249], ["Cl", "1a", 0.1159, 0.7775, 0.3152], ["Cl", "1a", 0.4178, 0.7059, 0.7195], ["Cl", "1a", 0.5154, 0.1203, 0.2353], ["Cl", "1a", 0.6621, 0.0501, 0.7434], ["Cl", "1a", 0.8873, 0.4283, 0.32]]}}, "values": {"formation_energy_eV_per_atom": -0.68, "energy_above_hull_meV_per_atom": 44, "cohesive_energy_eV_per_atom": 2.96, "band_gap_eV": 0.5, "gap_is_direct": false, "least_direct_gap_eV": 0.57, "density_g_per_cm3": 4.45, "volume_Å3_per_atom": 22.31, "magnetic_order": "antiferromagnetic", "kind_of_order_is_decided_in_this_method": false, "net_moment_μB_per_formula_unit": 0.0, "dimensions_of_bonding": 3, "is_polar": true, "nearest_neighbours_Å": {"Cu–Cl": 2.23, "Pd–Cl": 2.3, "Ag–Cl": 2.55}, "neighbours": {"Ag1": "6 Cl (5 at 2.55 to 2.90 and 1 at 3.32 Å) and 1 Pd at 2.96 Å [distorted AgCl₆ trigonal prism]", "Ag2": "6 Cl at 2.61 to 2.94 Å [AgCl₆ octahedron, uneven bonds, angles 69 to 105°]", "Cu": "6 Cl (4 at 2.23 to 2.33 and 2 at 2.95 to 3.14 Å) [CuCl₆ octahedron, uneven bonds, angles 82 to 99°]", "Pd": "4 Cl (1 at 2.30, 2 at 2.32 and 1 at 2.33 Å) and 1 Ag at 2.96 Å [PdCl₄ square]", "Cl1 and Cl4": "1 Pd at 2.32 Å, 2 Ag at 2.61 to 2.72 Å and 1 Cu at 2.95 to 3.14 Å", "Cl2 and Cl3": "1 Cu at 2.23 Å and 2 Ag at 2.55 to 2.77 Å", "Cl5": "1 Cu at 2.33 Å, 1 Pd at 2.33 Å (Cu–Cl–Pd 121°) and 2 Ag at 2.90 and 2.94 Å", "Cl6": "1 Pd at 2.30 Å, 1 Cu at 2.33 Å (Pd–Cl–Cu 120°) and 2 Ag at 2.79 and 3.32 Å"}, "shortest_distances_of_other_pairs_Å": {"Ag–Cu": 3.37, "Ag–Ag": 3.91}, "lowest_mixture_of_other_formulas": [{"formula": "AgCl", "space_group": "Fm-3m", "share_of_atoms": 0.4, "formation_energy_eV_per_atom": -0.673, "structure_is_from": "the Materials Project"}, {"formula": "CuCl2", "space_group": "C2/m", "share_of_atoms": 0.3, "formation_energy_eV_per_atom": -0.804, "structure_is_from": "the Materials Project"}, {"formula": "PdCl2", "space_group": "P2_1/c", "share_of_atoms": 0.3, "formation_energy_eV_per_atom": -0.712, "structure_is_from": "the Materials Project"}], "energy_above_that_mixture_meV_per_atom": 44}, "notes_on_the_results": {"notes": ["DFT reaches this structure both by itself and after a learned potential has taken the relaxation's first steps. No distortion of lower symmetry was looked for, except any that an order of spins or orbitals brings, so the crystal may be unstable against one.", "The crystal's relaxation moved far from the starting structure.", "Through its 6 Cl, Ag1 shares edges with 1 Ag, 1 Cu and 2 Pd, and corners with 4 Ag (Ag–Cl–Ag 114 to 158°) and 4 Cu. Through its 6 Cl, Ag2 shares edges with 1 Ag, 3 Cu and 1 Pd, and corners with 4 Ag (Ag–Cl–Ag 114 to 158°) and 2 Pd. Through its 6 Cl, Cu shares edges with 4 Ag, and corners with 4 Ag and 4 Pd. Through its 4 Cl, Pd shares edges with 3 Ag, and corners with 2 Ag and 4 Cu.", "The formation energy is relative to fcc Ag, fcc Cu, fcc Pd (ferromagnetic in r²SCAN+rVV10, unlike the real metal; the moments lower that metal by about 10 meV per Pd atom) and Cl₂ molecules.", "The magnetic order is undecided, since the lowest states are too close to rank with confidence.", "The gap depends on the order: in r²SCAN+rVV10 and on the same k-points, another state, with a net moment of 1.0 μB per formula unit, has a gap that is 0.07 eV narrower."], "on_the_method": {"known_error": "On compounds with a large volume per atom in our tests, it missed measured formation enthalpies by 0.06 eV per atom and volumes by 1.7% on average. Its competing phases and elements may have used any of our builds. Put on one zero, their energies agreed within 0.13 meV per atom in nine of ten, but about one magnetic run in fifty ended in another state."}}, "run_times": {"relaxation_and_ground_state": ["The learned potential PET-MAD, first guess at the structure, which DFT may not use (10 atoms): 15 s on 4 vCPUs (Intel Xeon).", "r²SCAN+rVV10 single point, 27 runs: from 6 s (10 atoms, 90 k-points, spin-polarised, light settings) to 79 s (20 atoms, 90 k-points, spin-polarised, light settings) on 16 vCPUs, summing to 14 min.", "r²SCAN+rVV10 relaxation, 4 runs (10 atoms, spin-polarised): from 13 s (48 k-points, 2 steps) to 41 s (100 k-points, 8 steps) on 16 vCPUs, summing to 1.9 min.", "r²SCAN+rVV10 single point with band energies, 3 runs (20 atoms, 90 k-points, spin-polarised): from 60 s (bands at 30 k-points) to 3.0 min (bands at 215 k-points) on 16 vCPUs (Intel Xeon), summing to 6.0 min.", "Together these used 5.8 vCPU-hours."]}}